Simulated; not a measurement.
{"formula": "Ba4P2Se", "space_group": "I4_1/amd", "property": "electronic permittivity and Born charges", "method": {"name": "HSE06 perturbation theory, with the ions held, on the structure from r²SCAN+rVV10", "program": "dft", "known_error": "In our tests of HSE06 on 19 crystals without moments, the electronic permittivity was typically 2% from the measured one, and at worst 35% too low."}, "notes": ["The indices and the reflectance, at normal incidence, hold well below the gap and above the vibrations, and the polarisability is by Clausius and Mossotti's relation. A single permittivity is a mean over directions, and the single index and the reflectance follow from the mean electronic permittivity. The principal indices are listed lowest first, and the birefringence is their spread.", "Tensors have x along a and y in the plane of a and b, and a Born tensor is that of the atom at its site's listed position, with a row for each direction of the field."], "caution": "Some of these results are doubtful; see the notes after them.", "values": {"electronic_permittivity": 5.89, "refractive_index": 2.43, "principal_refractive_indices": [2.385, 2.385, 2.507], "birefringence": 0.121, "reflectance_below_the_gap": 0.173, "electronic_polarisability_Å3_per_formula_unit": 40.0, "electronic_permittivity_tensor": [[5.69, 0, 0], [0, 5.69, 0], [0, 0, 6.28]], "born_charges_e": [{"site": "Ba", "mean": 2.26, "tensor": [[2.07, 0, 0], [0, 2.27, -0.14], [0, -0.19, 2.45]]}, {"site": "P", "mean": -3.22, "tensor": [[-2.56, 0, 0], [0, -3.64, 0.55], [0, 0.53, -3.46]]}, {"site": "Se", "mean": -2.62, "tensor": [[-2.48, 0, 0], [0, -2.48, 0], [0, 0, -2.88]]}]}, "structure": {"origin_choice": 2, "cell": {"a": 10.159, "c": 10.471}, "sites": [["Ba", "16h", 0, 0.0616, 0.7106], ["P", "8c", 0, 0, 0], ["Se", "4b", 0, 0.25, 0.375]], "relaxed_in": "r²SCAN+rVV10", "starting_structure": "a calculated one from the Alexandria database"}, "ground_state": {"method": "r²SCAN+rVV10", "program": "dft", "energy_above_hull_meV_per_atom": 86, "magnetic_order": "none"}, "notes_on_the_results": {"notes": ["Where the gap without exact exchange is narrow or closed, as it is here, HSE06's electronic permittivity can be far off.", "The structure's stability wasn't tested in HSE06. In r²SCAN+rVV10 a vibration at Γ is imaginary, at 50i cm⁻¹.", "The remaining notes are on the crystal's structure and ground state.", "At its size, the gap in r²SCAN+rVV10 is typically 20 to 40% too narrow, by our tests, and can be under half the real one."]}, "run_times": {"this_property": ["HSE06 single point (14 atoms, 3×3×3 k-mesh): 43 s on 16 vCPUs (Intel Xeon).", "HSE06 DFPT permittivity and Born charges with their ground state (14 atoms, 3×3×3 k-mesh, further k-points of its own for the field's response): 3.7 min on 32 vCPUs (Intel Xeon).", "Together these used 2.2 vCPU-hours."]}}